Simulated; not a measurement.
{"formula": "Ni2AsP", "space_group": "P2_1/c", "property": "Bader charges", "method": {"name": "r²SCAN, with Bader's analysis of the density", "program": "our DFT code", "known_error": "In our tests on over 100 crystals, our DFT code's and VASP's mean charges of an element differed by 0.01 e in the median, and by about 0.3 e at most, in perchlorates, where our DFT code's match a calculation with all the electrons."}, "notes": ["Sites are numbered by element in the order of the structure's list, and are given only where an element's atoms differ by 0.05 e or more.", "A Bader charge is not an oxidation state: in a salt it's usually smaller, and in an alloy it also counts how the atoms share the space.", "Our own script averages the atoms' charges, and gives any maximum of the density on a bond between two like atoms of a non-metal or metalloid to those atoms.", "Electrons between the atoms, as in an electride, count as an atom's unless the density has a maximum there."], "values": {"mean_charges_e": {"Ni": 0.18, "As": -0.11, "P": -0.25}, "charges_of_unlike_sites_e": {"Ni1": 0.21, "Ni2": 0.15}, "mean_basin_volumes_Å3": {"Ni": 10.8, "As": 16.8, "P": 15.1}}, "structure": {"cell": {"a": 7.093, "b": 6.101, "c": 4.944, "beta": 90.91}, "sites": [["Ni", "4e", 0.087, 0.1983, 0.4909], ["Ni", "4e", 0.3835, 0.6979, 0.4796], ["As", "4e", 0.3775, 0.0701, 0.3116], ["P", "4e", 0.1119, 0.5538, 0.3232]], "relaxed_in": "r²SCAN", "starting_structure": "a calculated one from the Alexandria database"}, "ground_state": {"method": "r²SCAN", "program": "our DFT code", "energy_above_hull_meV_per_atom": 51, "magnetic_order": "none"}, "run_times": {"this_property": ["Our DFT code, r²SCAN single point with Bader charges (16 atoms, 420 k-points): 33 s on 16 vCPUs (Intel Xeon)."]}}